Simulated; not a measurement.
{"material": "monolayer Sb₂Te₃ on Pd(111)", "family": "contacts to monolayer semiconductors", "design": {"channel": "Sb2Te3", "contact": "Pd", "face": null}, "system": "monolayer Sb₂Te₃ on Pd(111)", "channel": "Sb₂Te₃", "contact": "Pd", "contact_structure": "fcc", "contact_face": "(111)", "method": "One unstrained sheet on a slab of the contact, relaxed in r²SCAN+rVV10 by our DFT code, with 0.1 eV of Gaussian smearing, from a structure that the learned potential PET-MAD had chosen and relaxed. The free sheet's HSE06 band edges, with spin–orbit shifts from r²SCAN in VASP, are placed by the electrostatic potential at the sheet's innermost atoms. The values are the cells' weighted mean.", "check_against_measurements": {"summary": "Against published spectra of 18 monolayers on clean conductors (such as those of Bruix et al.), hole barriers were 0.20 eV off (root mean square, and 0.64 at worst), and the change from one channel to another 0.13 eV off, while three monolayer transistors' electron barriers (Xing et al. and Liu et al.) were 0.16 to 0.63 eV under the calculated ones. The change from one contact to another is much less sure: in those spectra it was 0.23 eV off, no better than predicting no change (0.20), and in devices, mostly of thicker flakes that were calculated as one sheet, it was 0.34 eV off against 0.42, a gain that rests on one laboratory's series, with only 5 of 14 large calculated changes measured at half their size or more. One more measured contact gave no result, as its relaxation didn't settle. A later comparison, with one spectrum each of MoSSe, WSSe, PtTe₂, phosphorene, arsenene and PbI₂ (such as that of Sakano et al.), was worse: their hole barriers were 0.38 eV off (0.73 for phosphorene), and a change of channel 0.41 eV, against 0.73 for predicting none. Beyond those, only the dichalcogenides of Mo and W, PtSe₂, InSe and GaSe were compared. The other properties, the metallic compounds and most of the other contacts weren't.", "properties": {"electron barrier": {"bar": "missed, with an error of 0.23 eV in a change of contact in spectra, against 0.20 for predicting no change, though it met the bar in devices and, over all the spectra, for a change of channel", "least_change_taken_as_resolved": "0.45 eV"}, "hole barrier": {"bar": "missed, with an error of 0.23 eV in a change of contact in spectra, against 0.20 for predicting no change, though it met the bar in devices and, over all the spectra, for a change of channel", "least_change_taken_as_resolved": "0.45 eV"}}, "failed": {"a barrier's change between two contacts, against spectra": "an error in a change of 0.23 eV, against a bar of 0.40 and 0.20 for predicting no change, though it beat that against devices"}}, "limits": "This is an ideal, clean and static contact to an undoped sheet, unlike a metal that is evaporated straight onto one. The free sheet's edges are moved rigidly, which leaves out the contact's screening of the gap and the mixing of their states. Barriers read from transistors can be far lower. Only pure Fe, Co and Ni have spin, and no charge density wave is looked for, though a contact's free top layer can relax into one. The sheet can shift one thin slab's work function by up to about 0.3 eV.", "caution": "Some of these results are doubtful; see the notes after them.", "definitions": "The electron barrier is the sheet's conduction edge less the Fermi level, and the hole barrier the Fermi level less its valence edge. The spacing is between the two facing planes of atoms. The work of separation parts the two without letting either relax.", "free_sheet": {"structure": "quintuple layer", "lattice_A": [4.263, 4.263], "ionisation_energy_eV": 5.16, "electron_affinity_eV": 4.426}, "values": {"electron_barrier_eV": 0.013, "hole_barrier_eV": 0.721, "work_function_of_slab_underside_eV": 5.289, "vacuum_level_change_on_adding_sheet_eV": -0.678, "rigid_work_of_separation_J_per_m2": 1.852, "spacing_between_outer_planes_A": 2.201}, "cells": [{"contact_thickness": "4 planes", "contact_strains": [0.0148, 0.0148], "area_A2": 47.22, "weight": 0.5, "values": {"electron_barrier_eV": 0.01, "hole_barrier_eV": 0.724, "work_function_of_slab_underside_eV": 5.288, "vacuum_level_change_on_adding_sheet_eV": -0.676, "rigid_work_of_separation_J_per_m2": 1.839, "spacing_between_outer_planes_A": 2.199}, "largest_force_eV_per_A": 0.007, "structure_from_learned_potential": {"cell_A": [[0.0, 7.384, 0.0], [-6.395, -3.692, 0.0], [0.0, 0.0, 30.397]], "symbols": ["Sb", "Sb", "Te", "Te", "Te", "Sb", "Sb", "Te", "Te", "Te", "Sb", "Sb", "Te", "Te", "Te", "Pd", "Pd", "Pd", "Pd", "Pd", "Pd", "Pd", "Pd", "Pd", "Pd", "Pd", "Pd", "Pd", "Pd", "Pd", "Pd", "Pd", "Pd", "Pd", "Pd", "Pd", "Pd", "Pd", "Pd", "Pd", "Pd", "Pd", "Pd"], "positions_A": [[-3.996, 6.526, 17.708], [-3.96, 8.964, 21.676], [-1.832, 7.693, 19.687], [-3.986, 6.514, 23.393], [-3.955, 8.963, 15.804], [0.356, 6.526, 17.707], [0.3, 8.965, 21.683], [2.479, 7.752, 19.683], [0.322, 6.521, 23.395], [0.31, 8.964, 15.796], [-1.825, 10.145, 17.703], [-1.828, 12.657, 21.694], [0.273, 11.457, 19.686], [-1.824, 10.169, 23.397], [-1.821, 12.659, 16.125], [-0.004, -0.025, 13.719], [-0.935, 2.651, 13.72], [-2.715, 0.515, 13.719], [-4.546, -1.57, 13.719], [-1.83, 5.273, 13.628], [-3.658, 3.196, 13.725], [-5.507, 1.039, 13.722], [-5.177, 2.637, 11.454], [-6.09, -2.11, 11.454], [-1.523, -0.527, 11.454], [-3.35, 4.747, 11.454], [-0.609, 4.22, 11.454], [-2.436, 2.11, 11.454], [-4.263, 0.0, 11.454], [-3.959, 1.582, 9.237], [-4.872, 4.22, 9.237], [-0.304, 5.802, 9.237], [-2.132, 3.692, 9.237], [-5.786, -0.527, 9.237], [-1.218, 1.055, 9.237], [-3.045, -1.055, 9.237], [-2.741, 0.527, 7.0], [-3.654, 3.165, 7.0], [-5.481, 1.055, 7.0], [-0.914, 2.637, 7.0], [-4.568, -1.582, 7.0], [0.0, 0.0, 7.0], [-1.827, 5.274, 7.0]]}, "structure_after_dft": {"cell_A": [[0.0, 7.384, 0.0], [-6.395, -3.692, 0.0], [0.0, 0.0, 30.397]], "symbols": ["Sb", "Sb", "Te", "Te", "Te", "Sb", "Sb", "Te", "Te", "Te", "Sb", "Sb", "Te", "Te", "Te", "Pd", "Pd", "Pd", "Pd", "Pd", "Pd", "Pd", "Pd", "Pd", "Pd", "Pd", "Pd", "Pd", "Pd", "Pd", "Pd", "Pd", "Pd", "Pd", "Pd", "Pd", "Pd", "Pd", "Pd", "Pd", "Pd", "Pd", "Pd"], "positions_A": [[-4.009, 6.542, 17.678], [-3.958, 8.966, 21.671], [-1.818, 7.711, 19.68], [-3.958, 6.508, 23.373], [-3.958, 8.966, 15.783], [0.363, 6.53, 17.678], [0.306, 8.966, 21.639], [2.454, 7.755, 19.68], [0.308, 6.503, 23.373], [0.305, 8.966, 15.806], [-1.833, 10.134, 17.678], [-1.826, 12.658, 21.686], [0.28, 11.433, 19.68], [-1.829, 10.195, 23.373], [-1.826, 12.658, 16.121], [-0.007, -0.018, 13.723], [-0.925, 2.652, 13.723], [-2.72, 0.511, 13.709], [-4.549, -1.58, 13.723], [-1.827, 5.274, 13.634], [-3.65, 3.191, 13.709], [-5.506, 1.045, 13.709], [-5.177, 2.637, 11.452], [-6.09, -2.11, 11.452], [-1.523, -0.527, 11.452], [-3.35, 4.747, 11.452], [-0.609, 4.22, 11.452], [-2.436, 2.11, 11.452], [-4.263, 0.0, 11.452], [-3.959, 1.582, 9.247], [-4.872, 4.22, 9.247], [-0.304, 5.802, 9.247], [-2.132, 3.692, 9.247], [-5.786, -0.527, 9.247], [-1.218, 1.055, 9.247], [-3.045, -1.055, 9.247], [-2.741, 0.527, 7.019], [-3.654, 3.165, 7.019], [-5.481, 1.055, 7.019], [-0.914, 2.637, 7.019], [-4.568, -1.582, 7.019], [0.0, 0.0, 7.019], [-1.827, 5.274, 7.019]]}}, {"contact_thickness": "5 planes", "contact_strains": [0.0148, 0.0148], "area_A2": 47.22, "weight": 0.5, "values": {"electron_barrier_eV": 0.016, "hole_barrier_eV": 0.718, "work_function_of_slab_underside_eV": 5.29, "vacuum_level_change_on_adding_sheet_eV": -0.681, "rigid_work_of_separation_J_per_m2": 1.865, "spacing_between_outer_planes_A": 2.202}, "largest_force_eV_per_A": 0.009, "structure_from_learned_potential": {"cell_A": [[0.0, 7.384, 0.0], [-6.395, -3.692, 0.0], [0.0, 0.0, 32.62]], "symbols": ["Sb", "Sb", "Te", "Te", "Te", "Sb", "Sb", "Te", "Te", "Te", "Sb", "Sb", "Te", "Te", "Te", "Pd", "Pd", "Pd", "Pd", "Pd", "Pd", "Pd", "Pd", "Pd", "Pd", "Pd", "Pd", "Pd", "Pd", "Pd", "Pd", "Pd", "Pd", "Pd", "Pd", "Pd", "Pd", "Pd", "Pd", "Pd", "Pd", "Pd", "Pd", "Pd", "Pd", "Pd", "Pd", "Pd", "Pd", "Pd"], "positions_A": [[-3.996, 6.522, 19.932], [-3.962, 8.962, 23.899], [-1.833, 7.692, 21.91], [-3.988, 6.513, 25.618], [-3.957, 8.959, 18.027], [0.354, 6.524, 19.93], [0.298, 8.964, 23.907], [2.477, 7.75, 21.907], [0.319, 6.52, 25.618], [0.309, 8.963, 18.02], [-1.827, 10.141, 19.925], [-1.83, 12.655, 23.916], [0.271, 11.455, 21.907], [-1.828, 10.169, 25.62], [-1.822, 12.655, 18.348], [-0.004, -0.025, 15.944], [-0.935, 2.65, 15.946], [-2.715, 0.515, 15.945], [-4.546, -1.569, 15.947], [-1.83, 5.273, 15.852], [-3.658, 3.194, 15.951], [-5.509, 1.039, 15.949], [-5.177, 2.637, 13.676], [-6.09, -2.11, 13.676], [-1.523, -0.527, 13.676], [-3.35, 4.747, 13.676], [-0.609, 4.22, 13.676], [-2.436, 2.11, 13.676], [-4.263, 0.0, 13.676], [-3.959, 1.582, 11.451], [-4.872, 4.22, 11.451], [-0.304, 5.802, 11.451], [-2.132, 3.692, 11.451], [-5.786, -0.527, 11.451], [-1.218, 1.055, 11.451], [-3.045, -1.055, 11.451], [-2.741, 0.527, 9.238], [-3.654, 3.165, 9.238], [-5.481, 1.055, 9.238], [-0.914, 2.637, 9.238], [-4.568, -1.582, 9.238], [0.0, 0.0, 9.238], [-1.827, 5.274, 9.238], [-1.523, -0.527, 7.0], [-2.436, 2.11, 7.0], [-4.263, 0.0, 7.0], [-6.09, -2.11, 7.0], [-3.35, 4.747, 7.0], [-5.177, 2.637, 7.0], [-0.609, 4.22, 7.0]]}, "structure_after_dft": {"cell_A": [[0.0, 7.384, 0.0], [-6.395, -3.692, 0.0], [0.0, 0.0, 32.62]], "symbols": ["Sb", "Sb", "Te", "Te", "Te", "Sb", "Sb", "Te", "Te", "Te", "Sb", "Sb", "Te", "Te", "Te", "Pd", "Pd", "Pd", "Pd", "Pd", "Pd", "Pd", "Pd", "Pd", "Pd", "Pd", "Pd", "Pd", "Pd", "Pd", "Pd", "Pd", "Pd", "Pd", "Pd", "Pd", "Pd", "Pd", "Pd", "Pd", "Pd", "Pd", "Pd", "Pd", "Pd", "Pd", "Pd", "Pd", "Pd", "Pd"], "positions_A": [[-4.007, 6.541, 19.898], [-3.959, 8.965, 23.885], [-1.816, 7.716, 21.899], [-3.953, 6.51, 25.597], [-3.959, 8.966, 18.002], [0.36, 6.527, 19.899], [0.305, 8.965, 23.861], [2.447, 7.754, 21.899], [0.306, 6.496, 25.597], [0.305, 8.966, 18.026], [-1.835, 10.136, 19.899], [-1.827, 12.657, 23.924], [0.283, 11.427, 21.899], [-1.835, 10.198, 25.597], [-1.827, 12.657, 18.333], [-0.006, -0.015, 15.937], [-0.924, 2.649, 15.937], [-2.723, 0.512, 15.924], [-4.552, -1.58, 15.937], [-1.827, 5.274, 15.843], [-3.65, 3.187, 15.924], [-5.503, 1.047, 15.924], [-5.177, 2.637, 13.665], [-6.09, -2.11, 13.665], [-1.523, -0.527, 13.665], [-3.35, 4.747, 13.665], [-0.609, 4.22, 13.665], [-2.436, 2.11, 13.665], [-4.263, 0.0, 13.665], [-3.959, 1.582, 11.454], [-4.872, 4.22, 11.454], [-0.304, 5.802, 11.454], [-2.132, 3.692, 11.454], [-5.786, -0.527, 11.454], [-1.218, 1.055, 11.454], [-3.045, -1.055, 11.454], [-2.741, 0.527, 9.256], [-3.654, 3.165, 9.256], [-5.481, 1.055, 9.256], [-0.914, 2.637, 9.256], [-4.568, -1.582, 9.256], [0.0, 0.0, 9.256], [-1.827, 5.274, 9.256], [-1.523, -0.527, 7.032], [-2.436, 2.11, 7.032], [-4.263, 0.0, 7.032], [-6.09, -2.11, 7.032], [-3.35, 4.747, 7.032], [-5.177, 2.637, 7.032], [-0.609, 4.22, 7.032]]}}], "notes_on_the_results": {"notes": ["the sheet is chemically bound, by over 1 J/m², so mixed states may lie in its gap, and the barriers only say where the free sheet's edges would lie"]}, "run_times": ["starting structure from the learned potential PET-MAD, 2 runs (43 to 50 atoms): 27 to 39 s each on 16 vCPUs (AMD EPYC, Intel Xeon).", "r²SCAN+rVV10 relaxation in our DFT code, 2 runs (43 to 50 atoms): 336 to 445 s each on 16 vCPUs (Intel Xeon).", "r²SCAN+rVV10 single point in our DFT code, 2 runs (43 to 50 atoms): 181 to 392 s each on 16 vCPUs (Intel Xeon).", "r²SCAN+rVV10 single points on the whole and its two parts in our DFT code, 2 runs (43 to 50 atoms): 166 to 205 s each on 16 vCPUs (Intel Xeon)."]}